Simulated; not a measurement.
{"film": "amorphous SiBCN with 8% H", "guest": "Pb", "charge": "0", "method": "Plane-wave PAW DFT in our DFT code, at Γ, in fixed periodic cells with one added atom of the guest. Many starts were proposed by a learned potential, and r²SCAN found every structure here, with a cutoff of 330 eV, coarse grids and a held total spin. Energies are single points at those structures, with a free spin and the program's search for lower electronic states, in r²SCAN, r²SCAN+rVV10 and PBEsol at 570 eV, and in HSE06 and DD-PBE0 at 510 eV. (The cutoffs are smooth, and the program's warnings quote their upper ends, 10% higher.) Another method may prefer another site, spin or path than r²SCAN's. DD-PBE0 is PBE0 with 1/ε∞ of exact exchange, here 0.27. A full shell with a wide gap was tested for a magnetic state only in r²SCAN. There is no spin–orbit coupling, and no thermal or zero-point term. A cell's highest filled and lowest empty Kohn–Sham levels are given where they lie at the guest, shifted for its images, which can put them outside the gap.", "cells": "The film is modelled by 5 periodic cells, with no surface, which were chosen from 12 for a low energy and a wide gap. Each was built from chosen groups, with no dangling bond, by Wooten, Winer and Weaire's bond switching on our own rough springs, at a chosen 2.3 g/cm³, so its chemistry is assumed, and a deposited film has more defects. The learned potential PET-MAD-S 1.6 then relaxed each, with or without a brief anneal, and kept whichever of 20 or more local disturbances lowered it, and r²SCAN+rVV10 relaxed it to zero stress. This record uses 3 of them. Once relaxed, the first has a threefold Si, a twofold B and two threefold C, and the second a twofold N.", "check_against_measurements": "This film and charge haven't been checked. In the method's main check, which it missed, singly charged ions' barriers in SiO₂ and As₂Se₃ were about a quarter too low. Six looser comparisons were from 56% too low to 31% too high, and four disputed or doubtful measurements were missed by factors of 2 to 9.", "known_errors": "Cells' barriers scatter by a median 21% of their mean. A missed chain leaves a barrier too high, and a missed site too low. Searched twice as hard from another seed, 11 barriers under 2.8 eV moved by a mean of 7% (37% at worst). Higher ones are usually too high: 11 moved by a mean of 12% (39% at worst), mostly downwards. The RPA, at r²SCAN's structures, differed from 113 full shells' barriers by a mean of 4%, and VASP's r²SCAN from 14 barriers by 1%. In cells four times as large, 9 barriers at charge +1 moved by a mean of 1.4%, and 3 other saddles weren't found again. Real films have rarer and deeper traps, and other defects, than a few small cells do.", "film_alone": {"atoms_in_a_cell": {"Si": 28, "B": 24, "N": 54, "C": 8, "H": 10}, "density_g_per_cm3": 2.4, "r²SCAN_permittivity_at_Γ_as_a_median_of_three_cells": {"static": 6.78, "optical": 3.76}, "gap_at_Γ_eV": {"r²SCAN": 2.57, "r²SCAN+rVV10": 2.55, "PBEsol": 2.1, "HSE06": 3.32, "DD-PBE0": 4.23}, "flaws_summed_over_these_cells": {"Si with 3 bonds": 1, "Si with 5 bonds": 1, "B with 2 bonds": 1, "N with 4 bonds": 4, "C with 3 bonds": 2, "N with 2 bonds": 1, "B with 4 bonds": 2}}, "definitions": "A cell's barrier is the highest top on the lowest chain of hops found that takes the guest from its lowest site to a site at least 10 Å away, and counts from the lowest site. The search, in r²SCAN, pulled the guest from the low sites in many directions, ran elastic bands between some of them, converged the saddles that mattered, and relaxed to both sides of each. The other methods were run only at the first site and r²SCAN's one or two highest tops, so they can miss their own highest. It's that atom's own barrier, with no field and no other defect. The charge is the whole cell's, and the barrier has no correction for its images. The film's strain energy is that of its atoms as they stand, with the guest taken away, over the untouched film. Its lasting change compares the last site with the first, each emptied and relaxed. Two of the film's atoms count as bonded up to 0.33 Å over their covalent radii's sum, unless both are Si, Ge, B or P and they share two or more N, O or C neighbours. A bond is listed as broken or made only if their distance also changes by over 0.5 Å, and a metal's contacts with metals, Si or Ge aren't listed.", "this_charge's_mean_energy_over_the_stablest_at_mid-gap_eV": {"r²SCAN": 0.0, "HSE06": 0.0}, "methods_spread_percent_of_r²SCAN's": 10, "methods_agree_on_the_cells'_order": true, "by_cell": {"cell 1": {"search": "5 paths that a learned potential proposed, 351 pulls (24 of them drawing together atoms of the film that had lost a bond) and 34 bands met 72 sites and 31 converged saddles, in 12,775 force calls, of which the last 4,041 gained little or nothing.", "r²SCAN": {"lowest_site": {"film's_bonds_changed": {"broken": {"Si–N": 2}, "made": {"Si–Si": 1, "B–N": 1}}, "neighbours_Å": "N 2.32, N 2.48, N 2.51", "guest's_Bader_charge_e": 1.21, "cell's_moment_μB": 0, "lowest_empty_level": {"over_the_film's_valence_edge_eV": 2.36, "share_on_the_guest": 0.41}, "film's_strain_energy_eV": 3.49, "atoms_within_3.6_Å_of_the_guest_xyz": "N -1.79 -0.92 1.15; N -0.43 1.98 1.43; N 0.40 -0.63 2.39; H 0.32 1.66 2.04; N -2.47 -0.28 -1.27; B -1.23 -0.51 2.60; B 1.76 -0.16 2.55; Si -3.10 -0.17 0.36; H 2.90 -0.76 -1.43; Si -1.94 -2.66 0.76; Si 0.24 3.45 0.71; B -1.55 2.08 2.42; N -3.18 1.50 0.66; H 2.57 -1.88 1.67"}, "highest_top": {"distance_from_the_lowest_site_Å": 2.8, "film's_bonds_changed_since_then": {"broken": {"Si–N": 1}, "made": {"Si–N": 1, "B–N": 1}}, "neighbours_Å": "N 2.26, N 2.60", "guest's_Bader_charge_e": 1.22, "cell's_moment_μB": 0, "lowest_empty_level": {"over_the_film's_valence_edge_eV": 1.27, "share_on_the_guest": 0.51}, "film's_strain_energy_eV": 3.61, "atoms_within_3.6_Å_of_the_guest_xyz": "N -2.12 -0.62 0.46; B -2.51 0.50 -0.33; N 1.00 -2.24 0.88; B 1.14 -1.41 2.09; N -2.15 1.81 0.29; N -0.02 -1.19 2.94; N -2.01 -1.89 -1.81; Si -2.64 -2.13 -0.18; N -1.33 1.33 2.85; N 3.35 -1.12 -0.27; H 1.06 2.34 -2.52"}, "hops": [{"top_eV": 0.65, "neighbours_at_the_top_Å": "N 2.29, N 2.39, N 2.75, B 2.79", "next_site_eV": 0.08, "neighbours_there_Å": "N 2.34, N 2.40, N 2.46", "guest_moves_Å": 0.2, "film's_largest_move_Å": 2.4}, {"top_eV": 0.65, "neighbours_at_the_top_Å": "N 2.29, N 2.40, N 2.75, B 2.78", "next_site_eV": 0.07, "neighbours_there_Å": "N 2.31, N 2.49, N 2.50", "guest_moves_Å": 0.1, "film's_largest_move_Å": 2.4, "lesser_sites_passed": 1}, {"top_eV": 1.1, "neighbours_at_the_top_Å": "N 2.27, N 2.41", "next_site_eV": 0.83, "neighbours_there_Å": "N 2.39, N 2.40, N 2.42, B 2.75", "guest_moves_Å": 1.7, "film's_largest_move_Å": 1.0, "lesser_sites_passed": 1}, {"top_eV": 1.33, "neighbours_at_the_top_Å": "N 2.26, N 2.60", "next_site_eV": 0.73, "neighbours_there_Å": "N 2.54, N 2.58, C 2.75", "guest_moves_Å": 3.2, "film's_largest_move_Å": 0.5}, {"top_eV": 1.14, "neighbours_at_the_top_Å": "C 2.49, N 2.71", "next_site_eV": 0.29, "neighbours_there_Å": "N 2.43, C 2.51", "guest_moves_Å": 2.5, "film's_largest_move_Å": 0.9, "lesser_sites_passed": 1}, {"top_eV": 0.88, "neighbours_at_the_top_Å": "N 2.37", "next_site_eV": 0.43, "neighbours_there_Å": "N 2.35, N 2.63, N 2.64, B 2.73", "guest_moves_Å": 4.6, "film's_largest_move_Å": 0.3, "lesser_sites_passed": 1}], "film's_bonds_changed_at_the_end": {"made": {"B–N": 1}}, "lasting_change_in_the_film_eV": 0.08}}, "cell 2": {"search": "6 paths that a learned potential proposed, 320 pulls (85 of them drawing together atoms of the film that had lost a bond) and 8 bands met 131 sites and 41 converged saddles, in 15,105 force calls, of which the last 3,745 gained little or nothing.", "r²SCAN": {"lowest_site": {"film's_bonds_changed": {"broken": {"Si–N": 9, "Si–C": 1, "B–N": 3, "B–C": 1}, "made": {"Si–N": 8, "Si–B": 1, "B–N": 2}}, "neighbours_Å": "N 2.23, N 2.75", "guest's_Bader_charge_e": 1.22, "cell's_moment_μB": 0, "film's_strain_energy_eV": -1.28, "atoms_within_3.6_Å_of_the_guest_xyz": "N -0.35 0.13 2.19; N 1.54 2.27 -0.13; N -2.09 -1.60 0.88; N -0.76 2.19 -1.65; N 2.85 -0.28 -0.97; H -2.80 -1.07 0.39; N 1.57 0.81 -2.51; H 2.15 -1.44 1.66; B 2.09 -0.51 -2.20; Si -1.58 -1.05 2.48; Si 2.57 1.48 -1.24; Si 0.03 1.24 -2.98; H 1.60 2.26 1.79; Si 0.44 3.34 -0.80; N 2.57 -2.15 1.07; Si 0.50 1.00 3.41"}, "highest_top": {"distance_from_the_lowest_site_Å": 9.8, "film's_bonds_changed_since_then": {"broken": {"Si–N": 1}, "made": {"Si–N": 1}}, "neighbours_Å": "N 2.21, N 2.50, N 2.70", "cell's_moment_μB": 0, "lowest_empty_level": {"over_the_film's_valence_edge_eV": 1.74, "share_on_the_guest": 0.49}, "film's_strain_energy_eV": -0.31, "atoms_within_3.6_Å_of_the_guest_xyz": "N -1.70 -0.02 1.42; H -0.03 2.19 0.93; N 0.32 2.18 -1.18; H 0.33 -2.52 -0.53; N 1.60 -0.47 -2.12; N 1.25 -2.42 -0.10; N 0.09 2.10 1.95; Si -0.95 0.81 2.69; Si 1.28 1.34 -2.33; Si 2.33 -1.83 -1.28; Si -2.90 -1.24 1.47; B 0.82 -0.64 -3.33; H 3.47 -0.62 0.29"}, "hops": [{"top_eV": 1.95, "top_is": "the highest point of a pull or a band, as no saddle converged", "neighbours_at_the_top_Å": "N 2.40, N 2.58, N 2.65", "next_site_eV": 1.3, "neighbours_there_Å": "N 2.52, N 2.76", "guest_moves_Å": 4.0, "film's_largest_move_Å": 1.3, "lesser_sites_passed": 2}, {"top_eV": 2.03, "neighbours_at_the_top_Å": "N 2.42, N 2.58, N 2.63", "next_site_eV": 0.79, "neighbours_there_Å": "C 2.54, N 2.64", "guest_moves_Å": 4.5, "film's_largest_move_Å": 1.4}, {"top_eV": 2.11, "neighbours_at_the_top_Å": "N 2.43, N 2.43", "next_site_eV": 1.67, "neighbours_there_Å": "N 2.36, N 2.41, N 2.47", "guest_moves_Å": 3.7, "film's_largest_move_Å": 1.5, "lesser_sites_passed": 2}, {"neighbours_at_the_top_Å": "N 2.21, N 2.50, N 2.70", "next_site_eV": 0.05, "neighbours_there_Å": "N 2.28, N 2.73", "guest_moves_Å": 2.6, "film's_largest_move_Å": 1.2}], "film's_bonds_changed_at_the_end": {"broken": {"Si–N": 1}, "made": {"Si–N": 1}}, "lasting_change_in_the_film_eV": 0.5}}, "cell 3": {"search": "12 paths that a learned potential proposed, 385 pulls (60 of them drawing together atoms of the film that had lost a bond) and 10 bands met 90 sites and 52 converged saddles, in 15,144 force calls, of which the last 7,147 gained little or nothing.", "r²SCAN": {"lowest_site": {"film's_bonds_changed": {"broken": {"Si–N": 1, "N–H": 1}, "made": {"Si–H": 1}}, "neighbours_Å": "N 2.25, N 2.55, N 2.75", "guest's_Bader_charge_e": 1.24, "cell's_moment_μB": 0, "film's_strain_energy_eV": 3.6}, "highest_top": {"distance_from_the_lowest_site_Å": 7.8, "film's_bonds_changed_since_then": "none", "neighbours_Å": "N 2.42, N 2.50, N 2.53", "guest's_Bader_charge_e": 1.26, "cell's_moment_μB": 0, "lowest_empty_level": {"over_the_film's_valence_edge_eV": 1.63, "share_on_the_guest": 0.48}, "film's_strain_energy_eV": 4.77}, "hops": [{"top_eV": 2.41, "top_is": "the highest point of a pull or a band, as no saddle converged", "neighbours_at_the_top_Å": "N 2.43, N 2.47, N 2.75", "next_site_eV": 2.1, "neighbours_there_Å": "N 2.42, N 2.45, N 2.49", "guest_moves_Å": 4.6, "film's_largest_move_Å": 1.5, "lesser_sites_passed": 2}, {"top_eV": 2.73, "neighbours_at_the_top_Å": "N 2.38, N 2.75", "next_site_eV": 2.43, "neighbours_there_Å": "N 2.45, N 2.56", "guest_moves_Å": 2.8, "film's_largest_move_Å": 1.3}, {"top_eV": 2.81, "neighbours_at_the_top_Å": "N 2.42, N 2.50, N 2.53", "next_site_eV": 1.02, "neighbours_there_Å": "N 2.28, N 2.49, B 2.58, N 2.74, N 2.74", "guest_moves_Å": 4.2, "film's_largest_move_Å": 1.5, "lesser_sites_passed": 2}, {"top_eV": 1.37, "neighbours_at_the_top_Å": "N 2.30, N 2.37, N 2.63, N 2.75, B 2.79", "next_site_eV": 0.72, "neighbours_there_Å": "N 2.27, N 2.53, N 2.61", "guest_moves_Å": 2.1, "film's_largest_move_Å": 0.4}], "film's_bonds_changed_at_the_end": "none", "lasting_change_in_the_film_eV": 0.0}}}, "doubts": ["Some of these results are doubtful; see the notes after them."], "notes_on_the_results": {"doubts": ["At the lowest site in cell 1, the guest binds to or undoes a flaw of the cell's own (N with 4 bonds), which may hold some of the charge, and may be rarer in a real film.", "At the lowest site in cell 3, the guest binds to or undoes a flaw of the cell's own (N with 4 bonds), which may hold some of the charge, and may be rarer in a real film."]}, "run_times": ["further relaxations at one charge, in r²SCAN at the searches' cutoff, in our DFT code, 3 runs (125 atoms): 73 to 104 s each on one H100.", "a stretch of the search for hops, in r²SCAN at the searches' cutoff, in our DFT code, 6 runs (125 atoms): 306 to 1,041 s each on one H100.", "searches for saddles and their ends with a learned potential, and not DFT, 6 runs (125 atoms): 145 to 385 s each on one shared H100.", "saddles from proposed paths, in r²SCAN at the searches' cutoff, in our DFT code, 3 runs (125 atoms): 155 to 382 s each on one H100.", "bands that could complete a lower chain, in r²SCAN at the searches' cutoff, in our DFT code (125 atoms): 37 s on one H100.", "single points in r²SCAN, with the search for lower states, in our DFT code, 12 runs (124 to 125 atoms): 138 to 882 s each on 8 vCPUs (AMD EPYC 9755).", "single points in r²SCAN, then r²SCAN+rVV10, then PBEsol, with the search for lower states, in our DFT code, 9 runs (125 atoms): 117 to 261 s each on 8 vCPUs (AMD EPYC 9755).", "single points in HSE06, then DD-PBE0, with the search for lower states, in our DFT code, 9 runs (125 atoms): 28 to 45 s each on one H100.", "relaxations of the film with the guest taken out, in r²SCAN at the searches' cutoff, in our DFT code, 3 runs (124 atoms): 478 to 968 s each on 4 vCPUs (AMD EPYC 9755)."]}